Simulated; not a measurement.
{"formula": "ZnGa2GeN4", "space_group": "I-42m", "property": "large polarons", "method": {"name": "r²SCAN, by Fröhlich's model and Feynman's solution of it, from the band masses, the Born charges and the vibrations at Γ", "program": "dft", "known_error": "In our tests on six simple semiconductors and halides, the electrons' coupling lay within 20% of the value that follows from measurements in five (listed by Devreese, arXiv:cond-mat/0004497) and was half of it in CuCl (whose measured phonon we took from memory), and holes, edges of d or f bands and compounds of Pb, Bi or Po weren't tested."}, "notes": ["Masses are in electron masses, at the polar phonons' energy from each band edge, and α is the Fröhlich coupling. The model leaves out short-range forces, which can trap a carrier whatever its α.", "The remaining notes are on the crystal's structure and ground state.", "The gap in r²SCAN is typically 20 to 30% too narrow, by our tests."], "structure": {"cell": {"a": 4.524, "c": 8.867}, "sites": [["Zn", "2a", 0, 0, 0], ["Ga", "4d", 0, 0.5, 0.25], ["Ge", "2b", 0, 0, 0.5], ["N", "8i", 0.234, 0.234, 0.3748]], "relaxed_in": "r²SCAN", "starting_structure": "a calculated one from the Alexandria database"}, "values": {"electron_frohlich_coupling": 0.429, "electron_polaron_binding_meV": 38, "electron_polaron_mass_m_e": 0.21, "hole_frohlich_coupling": 1.13, "hole_polaron_binding_meV": 101, "hole_polaron_mass_m_e": 1.3, "mean_longitudinal_polar_phonon_meV": 88}, "ground_state": {"method": "r²SCAN", "program": "dft", "energy_above_hull_meV_per_atom": 6, "magnetic_order": "none"}, "notes_on_the_results": {"notes": ["ε∞ is 5.57 and ε₀ is 10.0, and 1/ε∞ − 1/ε₀, as a mean over directions, is 0.0797. The longitudinal polar modes that screen most lie between 79 and 97 meV.", "Electrons, at Γ: the conductivity mass is 0.19, and α uses ⟨√m⟩² = 0.19. Summed over the polar modes, α is 0.43, and with a mean phonon of 88 meV the length √(ħ/2mω) is 15.2 Å. The polaron is bound by 38.0 meV, and its mass is 0.21.", "Holes, at Γ: the conductivity mass is 1.0, and α uses ⟨√m⟩² = 1.3. Summed over the polar modes, α is 1.13, and with a mean phonon of 88 meV the length √(ħ/2mω) is 5.8 Å. That is only a few atomic spacings, so the model's values are rough. The polaron is bound by 101 meV, and its mass is 1.3. With the band's anisotropy, the coupling adds to the polaron's mass, to first order, as α = 1.25 would in a round band. By direction and band, the masses run from about 0.25 to 3.5 or more, so one mass stands for them only roughly. The band is no ellipsoid, and by a rough estimate its warping could change the polaron's mass by a tenth to a fifth.", "Each band within 0.12 eV of an edge is calculated out to 0.4 Å⁻¹ from it, and interpolated smoothly between the calculated directions. The conductivity mass is from the carriers' mean squared speed in those bands, by Boltzmann's weights. Their kT is set to two fifths of the phonons' energy, so that a parabolic band's current would be carried at that energy.", "For the coupling and the range of masses, a band is taken as a parabola in each direction, which understates α and the polaron's mass where it flattens further out. Where it doesn't reach the phonons' energy, the parabola is fitted where it comes nearest to that, and is rough. In the coupling, a split-off band counts by its Boltzmann factor at 300 K, or is left out if it's over 0.04 eV away and flat in some direction. A polaron's mass is the conductivity mass times the factor that Feynman's whole solution gives for the ellipsoid that best fits its band."]}, "run_times": {"this_property": ["r²SCAN DFPT Γ-point phonons, permittivity and Born charges with their ground state (8 atoms, 147 k-points, 320-point k-mesh for the field's response in a reduced basis): 1.8 min on 16 vCPUs (AMD EPYC).", "r²SCAN single point with band energies, 2 runs (8 atoms, 5×5×5 k-mesh): 6 s (bands at 49 k-points) and 26 s (bands at 169 k-points) on 4 vCPUs.", "Together these used 31 vCPU-minutes."]}}